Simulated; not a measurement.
{"material": "amorphous Nb₅₃Ta₄₇ oxide", "nominal_atomic_percent": {"Nb": 15.14, "O": 71.43, "Ta": 13.43}, "how_its_cells_were_made": "The learned potential PET-MAD-S 1.6 cooled 6 melts of about 98 atoms (starting temperature 4100 to 4500 K) at 90 to 99 K/ps, with its pressure corrected to DFT's, to 45% of their starting temperature, and then to 300 K in a few ps. VASP, in r²SCAN+rVV10 without spin, then relaxed each glass's atoms and volume at 0 K. Springs kept the hot anions from pairing. So fast a quench leaves more disorder than a real glass has, and the composition may really crystallise or unmix.", "cell": "Number 2 of 6. One cell's values scatter about the glass's.", "atoms_in_the_cell": {"Nb": 15, "O": 70, "Ta": 13}, "structure": {"method": "A learned potential's quench, last relaxed in r²SCAN+rVV10 by our DFT code.", "cubic_cell_side_angstrom": 11.112, "positions_angstrom": {"Nb": [[1.48, 6.0, 3.25], [9.29, 6.44, 2.32], [9.38, 5.66, 5.62], [6.72, 9.03, 0.86], [3.4, 9.23, 2.78], [6.1, 7.74, 4.99], [8.5, 2.02, 5.37], [3.45, 5.4, 5.88], [4.32, 2.06, 9.97], [0.3, 5.9, 10.59], [9.08, 3.54, 10.98], [9.42, 7.98, 8.3], [5.82, 5.57, 10.76], [2.81, 4.11, 1.14], [3.18, 5.26, 8.99]], "O": [[6.05, 1.6, 9.64], [3.85, 0.15, 10.38], [4.33, 8.79, 1.05], [6.75, 1.82, 5.97], [11.0, 4.79, 6.08], [8.8, 1.86, 10.1], [0.47, 2.67, 7.96], [8.32, 10.21, 0.39], [2.51, 8.81, 6.17], [7.03, 6.26, 5.73], [2.29, 4.41, 7.51], [4.24, 8.98, 8.6], [2.92, 4.77, 2.92], [2.42, 10.58, 1.43], [2.68, 3.72, 5.27], [1.38, 5.64, 1.18], [2.12, 4.41, 10.38], [6.68, 5.82, 9.01], [7.08, 3.34, 8.16], [3.14, 6.71, 7.44], [9.85, 2.72, 1.31], [7.78, 10.83, 8.78], [4.29, 6.54, 9.9], [8.41, 7.99, 1.48], [1.4, 1.31, 10.39], [4.58, 3.99, 9.55], [3.17, 1.87, 8.51], [10.89, 6.89, 3.05], [10.74, 10.92, 0.42], [4.65, 6.28, 4.8], [0.21, 0.87, 2.79], [7.33, 4.27, 0.02], [5.04, 4.89, 7.0], [5.9, 9.57, 10.27], [0.11, 10.04, 5.23], [6.29, 10.04, 2.17], [8.85, 2.62, 3.58], [8.68, 0.12, 4.83], [4.81, 8.61, 3.77], [1.72, 1.27, 6.31], [10.81, 2.38, 5.09], [1.88, 10.42, 7.77], [7.63, 8.57, 4.29], [3.73, 2.44, 0.62], [7.53, 8.25, 8.55], [1.43, 2.7, 1.72], [9.74, 9.16, 9.75], [10.96, 7.72, 0.61], [2.26, 7.84, 2.79], [5.74, 0.05, 7.49], [8.24, 4.02, 5.95], [1.91, 6.28, 5.02], [8.89, 1.55, 7.21], [2.81, 10.56, 4.08], [10.04, 9.42, 2.91], [10.73, 0.26, 8.77], [8.81, 6.11, 7.41], [8.55, 5.51, 3.69], [9.66, 5.34, 0.92], [4.53, 4.88, 0.9], [2.07, 8.99, 9.9], [5.78, 8.64, 6.53], [10.58, 4.21, 10.06], [9.78, 7.4, 5.21], [9.11, 9.25, 6.77], [10.04, 6.66, 9.56], [6.32, 7.02, 0.64], [0.25, 4.41, 3.4], [1.58, 6.58, 9.37], [0.26, 8.08, 7.68]], "Ta": [[1.22, 0.83, 1.12], [10.71, 2.65, 3.11], [9.3, 11.11, 9.9], [9.34, 9.47, 4.92], [1.07, 3.26, 6.25], [1.37, 1.09, 8.48], [6.92, 5.03, 7.34], [7.09, 1.45, 7.88], [9.98, 9.21, 1.09], [1.81, 10.5, 5.69], [2.05, 8.3, 8.02], [3.79, 9.47, 10.45], [6.11, 9.49, 8.26]]}}, "density": {"method": "The volume that VASP's r²SCAN+rVV10 gave after the learned potential's quench.", "known_error": "It was 4% from the measured density (root mean square) in 45 oxide glasses and dense films.", "g_per_cm3": 5.89}, "thermal_conductivity": {"method": "Calculated by the harmonic theory of Allen and Feldman, in r²SCAN+rVV10 without spin, by our plane-wave PAW DFT code. That relaxed the cell's atoms again at its volume, to 0.003 eV/Å, and found its force constants by perturbation theory, at 500 eV and Γ. They were interpolated to 4×4×4 wavevectors, with the long-ranged forces of the Born charges. A mode's diffusivity sums its couplings to the others by the heat flux, and we gave that sum's delta function a Gaussian's standard deviation of 1.1 meV, which is four spacings of the lower half of the modes. The modes have Bose–Einstein statistics, and the structure is frozen at every temperature. Anharmonicity, the long free paths of sound waves, any electrons' heat and a film's interfaces are left out.", "known_error": "It usually reads low, and it failed its check on films. For about 55 bulk oxide glasses at room temperature, it gave a median 0.8 of the measured value, and 0.65 to 1.1 for eight in ten. About a quarter of those were measured as diffusivities, which we multiplied by our own heat capacities. For 19 oxide and nitride films the median was 0.8 too, but that range was 0.5 to 1.6, and it predicted the changes between one laboratory's films no better than assuming none. In–Zn and In–Ga–Zn oxides read 0.45 to 0.75, and no oxide of Hf or Zr could be checked. Other temperatures are nearly unchecked, and the cold values can be much lower still, as Si₃N₄'s was at 100 K.", "at_300_k_w_per_m_k": 0.764, "along_x_y_and_z_at_300_k_w_per_m_k": [0.714, 0.825, 0.754], "by_temperature_w_per_m_k": {"100 K": 0.393, "150 K": 0.536, "200 K": 0.638, "250 K": 0.711, "300 K": 0.764, "400 K": 0.834, "500 K": 0.874, "600 K": 0.899}}, "dielectric_response": {"method": "Perturbation theory in r²SCAN+rVV10 by our DFT code, on a shifted 2×2×2 mesh, with the ions' part from the harmonic modes at Γ. One soft mode can dominate that part in a cell.", "known_error": "These weren't themselves checked against measurements. In 356 oxide cells both constants were a median 2% above those of a method in VASP, whose static constant erred by about 25% against measured oxides. That one was 1.6 to 1.8 times too high for five of nine films with much La or Zr, and only 0.4 to 0.6 of the four highest measured constants, those of Nb₂O₅, SrTa₂O₆, LaLuO₃ and a bismuth borate.", "electronic_dielectric_constant": 4.6, "static_dielectric_constant": 31.6, "mean_born_charges_e": {"Nb": 6.42, "O": -2.56, "Ta": 6.37}}, "run_times": ["r²SCAN+rVV10 relaxation, perturbation theory with a field and Allen–Feldman sums in our DFT code (98 atoms): 603 s on 16 vCPUs (AMD EPYC)."]}